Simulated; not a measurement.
{"formula": "BaClF", "space_group": "P4/nmm", "property": "relaxed structure and ground state", "method": {"name": "optB86b-vdW", "program": "VASP 6.6.1", "in_general": "The crystal is relaxed with density functional theory in VASP, a plane-wave PAW code, using optB86b-vdW, a nonlocal van der Waals functional, with spin. DFT starts from a learned potential's guess (PET-MAD or PET-OMat) where that lies near the starting structure, and from the starting structure too where the guess goes far. A few collinear magnetic orders are tried wherever a moment survives, and the relaxation keeps the starting symmetry unless such an order lowers it. All this is at 0 K, for perfectly ordered crystals, without zero-point energy, spin–orbit coupling or a Hubbard U. VASP gives the energies, forces and stresses, and our own optimiser moves the atoms and the cell, with the stress corrected for the finite cutoff."}, "structure": {"origin_choice": 2, "cell": {"a": 4.369, "c": 7.218}, "sites": [["Ba", "2c", 0.25, 0.25, 0.2058], ["Cl", "2c", 0.25, 0.25, 0.648], ["F", "2a", 0.75, 0.25, 0]], "relaxed_in": "optB86b-vdW", "starting_structure": "a measured one from the Crystallography Open Database", "before_relaxation": {"space_group": "P4/nmm", "origin_choice": 2, "cell": {"a": 4.394, "c": 7.225}, "sites": [["Ba", "2c", 0.25, 0.25, 0.2049], ["Cl", "2c", 0.25, 0.25, 0.6472], ["F", "2a", 0.75, 0.25, 0]]}}, "values": {"volume_Å3_per_atom": 22.97, "density_g_per_cm3": 4.62, "formation_energy_eV_per_atom": -3.519, "band_gap_eV": 5.36, "least_direct_gap_eV": 5.36, "magnetic_order": "none"}, "measured": ["Measured at an unlisted temperature: a = 4.394 Å and c = 7.225 Å (Sauvage, Acta Crystallographica B, 1974; COD 9013891). The relaxed volume is 1.2% smaller. In the measured cell, the relaxed fractional coordinates put every atom within 0.01 Å of its measured place."], "notes_on_the_results": {"notes": ["Relaxed BaClF: space group P4/nmm, 6 atoms in the primitive cell, 22.97 Å³ per atom, 4.62 g/cm³", "Neighbours: Ba has 4 F at 2.64 Å and 5 Cl (1 at 3.19 and 4 at 3.26 Å) [1 more Cl at 4.03 Å]. Cl has 5 Ba (1 at 3.19 and 4 at 3.26 Å). F has 4 Ba at 2.64 Å.", "Formation energy: −3.519 eV per atom, from bcc Ba (space group Im-3m), Cl₂ molecules and F₂ molecules.", "Magnetism: no moments survive from a start with parallel spins.", "Band gap (optB86b-vdW): 5.36 eV, direct, at Γ."]}, "run_times": {"this_calculation": ["VASP, optB86b-vdW single point, 2 runs (6 atoms): 28 s (150 k-points) and 33 s (36 k-points, spin-polarised, light settings) on 16 vCPUs (AMD EPYC).", "The learned potential PET-OMat, finite-difference Hessian to precondition DFT's relaxation (6 atoms): 10 s on 4 vCPUs (AMD EPYC).", "VASP, optB86b-vdW relaxation (6 atoms, 36 k-points, 3 steps): 44 s on 16 vCPUs (AMD EPYC).", "VASP, optB86b-vdW single point with band energies (6 atoms, 64 k-points, bands at 66 k-points): 42 s on 16 vCPUs (Intel Xeon).", "Together these used 40 vCPU-minutes."]}}